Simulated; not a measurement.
{"formula": "Tl3ThF7", "space_group": "Cm", "property": "relaxed structure and formation energy", "method": {"name": "r²SCAN", "program": "our DFT code", "known_error": "On oxides and halides in our tests, it missed measured formation enthalpies by 0.07 eV per atom and volumes by 1% on average. Its competing phases and elements may have used any of our builds. Put on one zero, their energies agreed within 0.13 meV per atom in nine of ten, but about one magnetic run in fifty ended in another state."}, "notes": ["The values with spin–orbit coupling rest on a further run, with no atom moved. All the others leave it out. In our tests on ThN and ThTe, the coupling raised the formation energy by 0.01 eV per atom in our DFT code, but by 0.06 and 0.03 in VASP.", "The hull is built from a list of measured and predicted phases of these elements, in the same method. Most of those were relaxed by a learned potential and then loosely by DFT, which in a few left the potential's cell as it was.", "In our tests the cohesive energies of Th to Cm missed by up to 1 eV per atom.", "Without spin–orbit coupling, which lowers free atoms of Tl, Pb, Bi and Po, the cohesive energy is too high.", "A label such as Tl1 counts that element's sites, in the structure's order.", "The formation energy is relative to hcp Tl, fcc Th and F₂ molecules.", "Thorium has no stable isotope, so this crystal is radioactive.", "Without spin–orbit coupling, the gap in r²SCAN of a halide of Tl or Pb is typically about 10% too narrow.", "With spin–orbit coupling a gap in r²SCAN is usually too narrow, so it needn't be nearer the real one than the gap without."], "values": {"formation_energy_eV_per_atom": -3.051, "energy_above_hull_meV_per_atom": 40, "cohesive_energy_eV_per_atom": 4.72, "band_gap_eV": 4.53, "gap_is_direct": false, "least_direct_gap_eV": 4.71, "density_g_per_cm3": 7.09, "volume_Å3_per_atom": 20.83, "magnetic_order": "none", "formation_energy_with_spin_orbit_eV_per_atom": -2.998, "band_gap_with_spin_orbit_eV": 4.35, "least_direct_gap_with_spin_orbit_eV": 4.53, "dimensions_of_bonding": 3, "is_polar": true, "nearest_neighbours_Å": {"Th–F": 2.25, "Tl–F": 2.53}, "neighbours": {"Tl1": "7 F at 2.53 to 3.03 Å", "Tl2": "7 F at 2.72 to 3.05 Å", "Th": "7 F at 2.25 to 2.33 Å", "F1, F2, F3 and F5": "1 Th at 2.29 to 2.33 Å and 3 Tl at 2.53 to 2.97 Å", "F4": "1 Th at 2.25 Å and 3 Tl (1 at 2.86, 1 at 3.03 and 1 at 3.05 Å)"}, "shortest_distances_of_other_pairs_Å": {"Tl–Tl": 3.97}, "lowest_mixture_of_other_formulas": [{"formula": "Tl2ThF6", "space_group": "P-62m", "share_of_atoms": 0.818, "formation_energy_eV_per_atom": -3.353, "structure_is_from": "Alexandria"}, {"formula": "TlF", "space_group": "Pbcm", "share_of_atoms": 0.182, "formation_energy_eV_per_atom": -1.882, "structure_is_from": "the Materials Project"}], "energy_above_that_mixture_meV_per_atom": 35}, "measured": ["Measured on ThTl3F7 (P21/m): volume 17.95 Å³/atom (293 K, diffraction)."], "structure": {"cell": {"a": 8.57, "b": 8.52, "c": 7.136, "beta": 118.4}, "sites": [["Tl", "2a", 0, 0, 0], ["Tl", "4b", 0.0118, 0.2481, 0.477], ["Th", "2a", 0.4615, 0, 0.9438], ["F", "2a", 0.1521, 0, 0.7701], ["F", "2a", 0.3756, 0, 0.203], ["F", "2a", 0.607, 0, 0.7436], ["F", "4b", 0.1536, 0.3219, 0.1682], ["F", "4b", 0.3746, 0.2308, 0.7496]], "relaxed_in": "r²SCAN", "before_relaxation": {"source": "a calculated one from the Alexandria database", "space_group": "Cm", "cell": {"a": 8.992, "b": 8.796, "c": 7.373, "beta": 121.97}, "sites": [["Tl", "2a", 0, 0, 0], ["Tl", "4b", 0.0009, 0.2569, 0.501], ["Th", "2a", 0.455, 0, 0.965], ["F", "2a", 0.1453, 0, 0.767], ["F", "2a", 0.3661, 0, 0.2074], ["F", "2a", 0.6106, 0, 0.7977], ["F", "4b", 0.1407, 0.3248, 0.202], ["F", "4b", 0.3675, 0.2227, 0.7646]]}}, "notes_on_the_results": {"notes": ["DFT reaches this structure both by itself and after a learned potential has taken the relaxation's first steps. No distortion of lower symmetry was looked for, except any that an order of spins or orbitals brings, so the crystal may be unstable against one.", "Through its 7 F, each Tl shares edges with 6 Tl and 3 Th, and corners with 2 Tl and 1 Th. Through its 7 F, Th shares edges with 9 Tl, and corners with 3 Tl.", "The crystal lies 40 meV per atom above another structure of this formula, one from the Materials Project in space group Cmcm. That structure has a formation energy of −3.091 eV per atom and 17.8 Å³ per atom, and is listed with 44 atoms in its primitive cell. On its own mesh of k-points, that structure's gap is 3.6 eV in r²SCAN. The Materials Project or the COD lists a sample in that space group.", "No moments survive from a start with parallel spins.", "The band gap is indirect, from the zone-boundary point k = (0.5, 0.5, 0) to a point near k = (0.97, 0, −0.29). The least direct gap lies at a point near k = (0.9, 0.05, −0.24). Here k is in the reciprocal axes of the conventional cell."]}, "run_times": {"relaxation_and_ground_state": ["The learned potential PET-MAD, first guess at the structure, which DFT may not use (11 atoms): 14 s on 4 vCPUs (Intel Xeon).", "Our DFT code, r²SCAN single point, 3 runs (11 atoms): from 6 s (32 k-points) to 32 s (45 k-points, spin-polarised) on 4 vCPUs (Intel Xeon), summing to 61 s.", "Our DFT code, r²SCAN relaxation, 2 runs (11 atoms): 35 s (32 k-points, 7 steps) and 47 s (45 k-points, 8 steps) on 4 vCPUs (Intel Xeon).", "Our DFT code, r²SCAN relaxation (11 atoms, 175 k-points, 2 steps): 16 s on 16 vCPUs (Intel Xeon).", "Our DFT code, r²SCAN single point with band energies (11 atoms, 45 k-points, bands at 108 k-points): 5 s on 16 vCPUs (AMD EPYC).", "Our DFT code, r²SCAN single point with band energies, 2 runs (11 atoms, 45 k-points): 20 s (bands at 15 k-points) and 40 s (bands at 47 k-points) on 4 vCPUs (Intel Xeon).", "Our DFT code, r²SCAN+SOC single point with band energies, 2 runs (11 atoms, 32 k-points): 7 s (bands at 12 k-points) and 67 s (with a search for the band edges over many further k-points) on 16 vCPUs.", "Together these used 40 vCPU-minutes."]}}